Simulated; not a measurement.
{"formula": "Sc4IrAu2Zn", "space_group": "R-3m", "property": "plasma frequency and Fermi velocity", "method": {"name": "r²SCAN", "program": "The DFT code and BoltzTraP2 26.3.1", "known_error": "In our tests on 28 metals, its plasma frequencies missed the measured ones by 13% in the median and were mostly too high, most of all in the magnets Fe and FeSn, at 1.7 and 2.6 times the measured."}, "notes": ["BoltzTraP2 interpolated the bands from 1030 irreducible k-points. The sums over the Fermi surface are at 300 K, without spin–orbit coupling. The plasma frequency is Drude's, unscreened. All electrons are taken to have one mean free path λ, which isn't calculated. Correlations that make electrons heavier are left out."], "structure": {"cell": {"a": 4.714, "c": 23.075}, "sites": [["Sc", "6c", 0, 0, 0.1194], ["Sc", "6c", 0, 0, 0.3704], ["Ir", "3a", 0, 0, 0], ["Au", "6c", 0, 0, 0.2424], ["Zn", "3b", 0, 0, 0.5]], "relaxed_in": "r²SCAN", "starting_structure": "a calculated one from the Alexandria database"}, "values": {"plasma_frequency_eV": 4.4, "rms_fermi_velocity_1e5_m_per_s": 4.7, "resistivity_times_mean_free_path_1e-16_ohm_m2": 12.5, "lowest_plasma_frequency_eV": 3.95, "highest_plasma_frequency_eV": 4.61, "resistivity_times_mean_free_path_along_best_axis_1e-16_ohm_m2": 11.4, "resistivity_times_mean_free_path_along_worst_axis_1e-16_ohm_m2": 15.2}, "ground_state": {"method": "r²SCAN", "program": "dft", "energy_above_hull_meV_per_atom": 18, "magnetic_order": "none"}, "notes_on_the_results": {"notes": ["The plasma frequency is 4.61 eV in the ab plane and 3.95 along c, with a root mean square of 4.40. On their own k-mesh, these sums have 0.62 states per eV and atom at the Fermi level.", "The resistivity times λ is 11.4 × 10⁻¹⁶ Ω m² in the ab plane and 15.2 along c, with a harmonic mean of 12.5."]}, "run_times": {"this_property": ["r²SCAN single point with band energies, 2 runs (8 atoms, 338 k-points): 13 s (bands at 58 k-points) and 22 s (bands at 144 k-points) on 4 vCPUs (AMD EPYC).", "r²SCAN single point with band energies, 5 runs (8 atoms, 338 k-points): from 14 s (bands at 320 k-points) to 25 s (bands at 1,030 k-points) on 16 vCPUs (AMD EPYC), summing to 89 s.", "BoltzTraP2, band interpolation and Boltzmann transport, 4 runs (8 atoms, 5 bands): from 4 s (144 irreducible k-points) to 8 s (1,030 irreducible k-points) on 4 vCPUs (AMD EPYC), summing to 23 s.", "Together these used 28 vCPU-minutes."]}}